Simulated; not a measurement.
{"formula": "Ac2CuAlO6", "space_group": "P4/mmm", "property": "relaxed structure and formation energy", "method": {"name": "r²SCAN", "program": "dft", "known_error": "On oxides and halides in our tests, it missed measured formation enthalpies by 0.07 eV per atom and volumes by 1% on average."}, "notes": ["A learned potential took the relaxation's first steps, and DFT finished it. No distortion of lower symmetry was looked for, except any that an order of spins or orbitals brings, so the crystal may be unstable against one.", "The values with spin–orbit coupling rest on a further run, with no atom moved and the spins started along c. All the others leave it out.", "The hull is built from a list of measured and predicted phases of these elements, in the same method. Most of those were relaxed by a learned potential and then loosely by DFT, which in a few left the potential's cell as it was.", "In our tests the cohesive energies of 22 transition metals missed by 0.4 eV per atom on average, and a compound carries its elements' errors in proportion.", "A label such as O1 counts that element's sites, in the structure's order.", "The formation energy is relative to fcc Cu, fcc Al, fcc Ac and O₂ molecules.", "Our list of phases has no other structure of this formula, so none was compared.", "Actinium has no stable isotope, so this crystal is radioactive.", "Its gap is called direct or indirect in the zone of the magnetic cell, which is twice as large as the crystal's primitive cell and folds its bands.", "r²SCAN can choose the wrong magnetic order, or give one to a crystal that really has none."], "caution": "Some of these results are doubtful; see the notes after them.", "values": {"formation_energy_eV_per_atom": -2.92, "energy_above_hull_meV_per_atom": 17, "cohesive_energy_eV_per_atom": 6.08, "band_gap_eV": 0.67, "gap_is_direct": false, "least_direct_gap_eV": 0.87, "density_g_per_cm3": 9.03, "volume_Å3_per_atom": 11.78, "magnetic_order": "antiferromagnetic", "kind_of_order_is_decided_in_this_method": true, "net_moment_μB_per_formula_unit": 0.0, "formation_energy_with_spin_orbit_eV_per_atom": -2.915, "band_gap_with_spin_orbit_eV": 0.66, "dimensions_of_bonding": 3, "is_polar": false, "nearest_neighbours_Å": {"Al–O": 1.9, "Cu–O": 1.95, "Ac–O": 2.74}, "neighbours": {"Cu": "6 O (4 at 1.95 and 2 at 1.98 Å) [CuO₆ octahedron]", "Al": "6 O (2 at 1.90 and 4 at 1.95 Å) [AlO₆ octahedron]", "Ac": "12 O (4 at 2.74, 4 at 2.75 and 4 at 2.76 Å) [AcO₁₂ cuboctahedron]", "O1": "2 Al at 1.95 Å (180° apart) and 4 Ac at 2.76 Å", "O2": "2 Cu at 1.95 Å (180° apart) and 4 Ac at 2.74 Å", "O3": "1 Al at 1.90 Å, 1 Cu at 1.98 Å (Al–O–Cu 180°) and 4 Ac at 2.75 Å"}, "shortest_distances_of_other_pairs_Å": {"Cu–Ac": 3.36, "Al–Ac": 3.38, "Ac–Ac": 3.86, "Cu–Al": 3.89, "Cu–Cu": 3.89, "Al–Al": 3.89}, "lowest_mixture_of_other_formulas": [{"formula": "AcAlO3", "space_group": "Pm-3m", "share_of_atoms": 0.5, "formation_energy_eV_per_atom": -3.597, "structure_is_from": "the Materials Project"}, {"formula": "AcCuO3", "space_group": "Pm-3m", "share_of_atoms": 0.5, "formation_energy_eV_per_atom": -2.277, "structure_is_from": "the Materials Project"}], "energy_above_that_mixture_meV_per_atom": 17}, "structure": {"cell": {"a": 3.892, "c": 7.772}, "sites": [["Cu", "1a", 0, 0, 0], ["Al", "1b", 0, 0, 0.5], ["Ac", "2h", 0.5, 0.5, 0.2483], ["O", "2e", 0, 0.5, 0.5], ["O", "2f", 0, 0.5, 0], ["O", "2g", 0, 0, 0.2551]], "relaxed_in": "r²SCAN", "before_relaxation": {"source": "a calculated one from the Alexandria database", "space_group": "P4/mmm", "cell": {"a": 3.925, "c": 7.795}, "sites": [["Cu", "1a", 0, 0, 0], ["Al", "1b", 0, 0, 0.5], ["Ac", "2h", 0.5, 0.5, 0.2473], ["O", "2e", 0, 0.5, 0.5], ["O", "2f", 0, 0.5, 0], ["O", "2g", 0, 0, 0.2549]]}}, "notes_on_the_results": {"notes": ["Through its 6 O, Cu shares faces with 8 Ac, and corners with 4 Cu (Cu–O–Cu 180°) and 2 Al. Through its 6 O, Al shares faces with 8 Ac, and corners with 2 Cu and 4 Al (Al–O–Al 180°). Through its 12 O, Ac shares faces with 4 Cu, 4 Al and 6 Ac, and corners with 12 Ac.", "Without a U, the gap in r²SCAN of a compound with moments on an open d shell can be several times too narrow."]}, "run_times": {"relaxation_and_ground_state": ["The learned potential PET-MAD, first guess at the structure, which DFT may not use (10 atoms): 9 s on 4 vCPUs (AMD EPYC).", "r²SCAN single point, 11 runs: from 15 s (10 atoms, 216 k-points, light settings) to 77 s (20 atoms, 108 k-points, spin-polarised, light settings) on 4 vCPUs (Intel Xeon), summing to 8.6 min.", "r²SCAN single point, 4 runs (spin-polarised): from 10 s (10 atoms, 810 k-points) to 25 s (20 atoms, 200 k-points) on 16 vCPUs, summing to 75 s.", "r²SCAN relaxation, 4 runs (spin-polarised): from 56 s to 97 s (both of those: 10 atoms, 300 k-points, 8 steps) on 16 vCPUs (Intel Xeon), summing to 5.0 min.", "r²SCAN single point with band energies, 2 runs (20 atoms, 200 k-points, spin-polarised): 13 s (bands at 17 k-points) and 75 s (bands at 61 k-points) on 16 vCPUs.", "r²SCAN single point with band energies (20 atoms, 75 k-points, bands at 10 k-points, spin-polarised): 71 s on 4 vCPUs (Intel Xeon).", "r²SCAN+SOC single point with band energies (20 atoms, 75 k-points, bands at 10 k-points): 2.5 min on 16 vCPUs (Intel Xeon).", "Together these used 3.4 vCPU-hours."]}}